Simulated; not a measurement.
{"formula": "MgHfN2", "space_group": "Pnma", "property": "Seebeck coefficient against doping and temperature", "of": {"carriers": "holes"}, "method": {"name": "Boltzmann equation at a constant relaxation time, on HSE06's bands with spin–orbit coupling, as our own script fitted them to its levels and r²SCAN's", "program": "The DFT code and BoltzTraP2 26.3.1", "known_error": "In our only tests with gaps over 1 eV in r²SCAN, on three oxides and TiCoSb, whose gaps reach 2.2 eV, it fell short of all 14 measured coefficients, typically by a third."}, "notes": ["BoltzTraP2 interpolated the bands from 225 k-points that symmetry leaves distinct, and misses further points near the edges by about 2 meV.", "Each mass is that of one parabolic band with as many holes and the same conductivity or Seebeck coefficient.", "The values without an axis are for grains of all orientations side by side.", "While one sign of carrier conducts, the coefficient depends on how the relaxation time changes with energy, and not on its length. The second set of values has scattering in proportion to the density of states, which in doped crystals missed measurements by more, nearly always falling short, and sometimes had the wrong sign.", "Doping only moves the Fermi level in the static crystal's bands, which is crude at 10²¹ per cm³. Phonon drag and polarons are left out, and whether the crystal can be so doped or so heated isn't calculated.", "The remaining notes are on the crystal's structure and ground state.", "The gap in r²SCAN is typically 20 to 30% too narrow, by our tests."], "caution": "Some of these results are doubtful; see the notes after them.", "structure": {"cell": {"a": 6.368, "b": 4.419, "c": 7.386}, "sites": [["Mg", "4c", 0.0783, 0.25, 0.1187], ["Hf", "4c", 0.0878, 0.25, 0.6304], ["N", "4c", 0.4157, 0.25, 0.632], ["N", "4c", 0.4206, 0.25, 0.1152]], "relaxed_in": "r²SCAN", "starting_structure": "a calculated one from the Alexandria database"}, "values": {"net_doping_per_cm3": [1e+18, 1e+19, 1e+20, 1e+21], "seebeck_coefficient_microvolt_per_K": {"300 K": [428, 236, 84, 22], "600 K": [522, 326, 147, 49], "900 K": [579, 382, 196, 80]}, "seebeck_coefficient_with_scattering_by_density_of_states_microvolt_per_K": {"300 K": [376, 189, 53, -2], "600 K": [468, 273, 102, -5], "900 K": [520, 323, 139, 1]}, "seebeck_coefficient_by_axis_microvolt_per_K": {"a": {"300 K": [427, 235, 81, 12], "600 K": [518, 322, 143, 30], "900 K": [572, 375, 188, 56]}, "b": {"300 K": [429, 237, 84, 24], "600 K": [523, 327, 149, 53], "900 K": [582, 385, 199, 85]}, "c": {"300 K": [427, 234, 81, 12], "600 K": [518, 321, 142, 36], "900 K": [571, 374, 187, 62]}}, "conductivity_over_relaxation_time_1e18_per_ohm_m_s": {"300 K": [0.066, 0.66, 6.3, 47], "600 K": [0.063, 0.63, 6.1, 46], "900 K": [0.06, 0.6, 5.8, 43]}, "conductivity_over_relaxation_time_by_axis_1e18_per_ohm_m_s": {"a": {"300 K": [0.024, 0.23, 2.2, 15], "600 K": [0.022, 0.22, 2.1, 14], "900 K": [0.021, 0.2, 1.9, 12]}, "b": {"300 K": [0.15, 1.5, 14, 110], "600 K": [0.14, 1.4, 14, 110], "900 K": [0.14, 1.4, 13, 100]}, "c": {"300 K": [0.026, 0.26, 2.4, 15], "600 K": [0.025, 0.25, 2.3, 15], "900 K": [0.023, 0.23, 2.1, 14]}}, "fermi_level_below_the_valence_band_top_eV": {"300 K": [-0.06, 0.0, 0.12, 0.49], "600 K": [-0.18, -0.06, 0.1, 0.47], "900 K": [-0.33, -0.14, 0.07, 0.43]}, "conductivity_mass_in_electron_masses": {"300 K": [0.43, 0.43, 0.45, 0.6], "600 K": [0.45, 0.45, 0.46, 0.62], "900 K": [0.47, 0.47, 0.49, 0.66]}, "seebeck_mass_in_electron_masses": {"300 K": [0.6, 0.61, 0.63, 0.72], "600 K": [0.62, 0.63, 0.64, 0.83], "900 K": [0.65, 0.65, 0.67, 0.92]}, "highest_power_factor_over_relaxation_time_1e10_W_per_m_K2_s": {"300 K": 4.7, "600 K": 13, "900 K": 27}, "doping_at_that_power_factor_per_cm3": {"300 K": 4e+19, "600 K": 1e+20, "900 K": 1e+21}, "seebeck_coefficient_at_that_power_factor_microvolt_per_K": {"300 K": 128, "600 K": 132, "900 K": 80}, "with_a_coefficient_of_at_least_100_microvolt_per_K": {"highest_power_factor_over_relaxation_time_1e10_W_per_m_K2_s": {"900 K": 25}, "doping_at_that_power_factor_per_cm3": {"900 K": 3e+20}, "seebeck_coefficient_at_that_power_factor_microvolt_per_K": {"900 K": 119}}, "gap_of_these_bands_eV": 2.64}, "ground_state": {"method": "r²SCAN", "program": "dft", "energy_above_hull_meV_per_atom": 49, "magnetic_order": "none"}, "notes_on_the_results": {"notes": ["The bands are r²SCAN's, corrected by a fit to HSE06's own levels at 40 k-points. Near the edges the fit misses a point that is left out of it by about 1 meV, on average.", "The bands have a gap of 2.64 eV, against a gap of 1.98 eV in r²SCAN with spin–orbit coupling.", "Within 0.3 eV of their top, the valence bands have maxima at Γ (one valley).", "The highest power factor is sought among the dopings of 10¹⁷ to 10²¹ per cm³ that give the coefficient the carriers' own sign, and leave the Fermi level within 0.5 eV of the gap. At 900 K it is still rising at one of those limits. At 900 K its coefficient is under 100 μV/K in size, so the carriers' own conduction of heat would leave a poor thermoelectric.", "The remaining notes are on the crystal's structure and ground state.", "The crystal lies 49 meV per atom above another structure of this formula, one built by analogy with a form of MgZrN₂, in space group I4_1/amd."]}, "run_times": {"this_property": ["r²SCAN+SOC single point with band energies, 6 runs (16 atoms, 54 k-points): from 10 s (bands at 10 k-points) to 29 s (bands at 44 k-points) on 16 vCPUs (AMD EPYC), summing to 2.1 min.", "Gaussian-process model of a hybrid's correction to the bands, 3 runs: 1 s each on 4 vCPUs (Intel Xeon), summing to 3 s.", "HSE06+SOC single point with band energies, 4 runs (16 atoms, 24 k-points, light settings): from 48 s (bands at 6 k-points) to 64 s (bands at 9 k-points) on 32 vCPUs, summing to 3.7 min.", "BoltzTraP2, band interpolation and Boltzmann transport (16 atoms, 10 bands, 225 irreducible k-points): 4 s on 4 vCPUs (Intel Xeon).", "BoltzTraP2, band interpolation and search for valleys (16 atoms, 10 bands, 225 irreducible k-points): 2 s on 4 vCPUs (Intel Xeon).", "Together these used 2.6 vCPU-hours."]}}